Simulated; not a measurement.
{"formula": "Zr2Ir2Ga", "space_group": "Immm", "property": "optical response and colour of a metal", "method": {"name": "r²SCAN", "program": "dft", "known_error": "In our tests on 21 metals, its reflectance near 633 nm missed the measured one by 4 percentage points in the median, but by 19 to 28 in copper, TiN and AuAl₂, and in an earlier test by 38 in VN."}, "notes": ["The spectrum is that of independent particles, without local fields or spin–orbit coupling. The free electrons' damping isn't calculated, but taken as 0.1 eV. The transitions between bands are smeared by 0.1 eV, and their lifetimes, which would smooth peaks and dips, are left out.", "A reflectance is a flat surface's at normal incidence, and the colour is that of its mirror reflection in daylight. They and ε are means over polarisations. The film is free-standing and has that mean ε, and the sunlight is AM1.5G. The sphere is far smaller than the wavelength, and a value for a range is a mean over photon energy. The dip is the lowest clear local minimum from 390 to 750 nm, and its place is only rough.", "The lowest plasmon is taken as the first energy at which ε₁ rises through zero with an ε₂ under 2, or under 5 if that zero is sharp. The strongest peak of energy loss can lie far higher. Over 8 eV ε₁ often grazes zero, so the plasmon can be many eV wide, and another zero could have counted. Its energy hasn't been tested against measurement."], "values": {"unscreened_plasma_energy_of_free_electrons_eV": 4.38, "least_unscreened_plasma_energy_over_polarisations_eV": 3.34, "polarisation_of_plasmon_and_onset": "along a", "lowest_plasmon_eV": 14.07, "interband_onset_eV": null, "reflectance_percent": {"450 nm": 43, "550 nm": 39, "633 nm": 49, "650 nm": 52}, "permittivity_at_633_nm": {"ε1": -0.48, "ε2": 13}, "dip_in_reflectance": {"wavelength_nm": 540, "reflectance_percent": 39}, "interband_ε2": {"0.5 eV": 47, "0.75 eV": 48, "1 eV": 34, "1.25 eV": 29, "1.5 eV": 21, "2 eV": 12, "3 eV": 15, "5 eV": 13}, "plasmonic_quality_−ε1/ε2_at_633_nm": 0.04, "colour_CIELAB": {"L*": 71, "a*": 6, "b*": -2, "C*": 6}, "sunlight_absorbed_by_an_opaque_piece_percent": 44, "daylight_through_a_10_nm_film_percent": 36, "width_of_hyperbolic_range_eV": 0.0, "absorption_of_a_small_sphere_in_water_um2_per_um3": {"400 to 700 nm": 14, "700 to 1350 nm": 5.1}, "mean_interband_ε2_from_800_to_2500_nm": 36}, "structure": {"cell": {"a": 4.153, "b": 5.578, "c": 7.785}, "sites": [["Zr", "4i", 0, 0, 0.3012], ["Ir", "4g", 0, 0.2622, 0], ["Ga", "2b", 0, 0.5, 0.5]], "relaxed_in": "r²SCAN", "starting_structure": "a calculated one from the Alexandria database"}, "ground_state": {"method": "r²SCAN", "program": "dft", "energy_above_hull_meV_per_atom": 72, "magnetic_order": "none"}, "notes_on_the_results": {"notes": ["The free electrons' plasma energy is 4.38 eV (5.2 along a, 3.3 along b and 4.4 along c). The plasmon is given for light polarised along a, where the crystal conducts best. That polarisation's ε₁ first rises through zero at 2.25 eV, but with an ε₂ of 9.0 that is too damped to count as a plasmon. The lowest zero that is sharp, or has little loss, is the plasmon at 14.07 eV.", "Up to 8 eV, the mean ε₂ of the transitions between bands has local peaks of 50 at 0.6 eV and 17 at 3.7 eV. For light polarised along a, the ε₂ of the transitions between bands is already over 1 at 0.3 eV, the lowest energy that is looked at, so no onset is given. A clear window, in which it stays under 1 just above the plasmon, is looked for only where the plasmon lies under 5 eV.", "At 633 nm, by axis, ε is −6.4 + 11i along a, 5.3 + 19i along b and −0.31 + 7.7i along c. Depending on the polarisation, it reflects 59% along a, 49% along b and 39% along c, a contrast of 20 points.", "Between 0.5 and 5 eV, a small sphere of it in water absorbs with its most prominent peak at 2.01 eV, where its cross-section for each volume is 17 μm² per μm³ and ε is 1.1 + 7.4i for the polarisation that absorbs most. By 5 eV that cross-section has risen further, to 40. The sphere's plasmon needs ε₁ near −3.5 and a small ε₂.", "From 0.52 eV to 2.24 eV, ε₁ is negative for one polarisation and positive for another, and that is the widest of several such stretches. But to count as hyperbolic it has to be larger in size than ε₂ in both, and no such range is 0.05 eV wide. Within that stretch it comes nearest at 1.40 eV, where ε is −12 + 25i along a, 12 + 22i along b and −17 + 26i along c."]}, "run_times": {"this_property": ["r²SCAN single point with independent-particle optics (5 atoms, 768 k-points, 384-point k-mesh for the optics, 85 bands, k·p interpolation between the k-points): 1.9 min on 4 vCPUs (Intel Xeon)."]}}